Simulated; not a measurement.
{"formula": "RbPbNbO4", "space_group": "P2_1/m", "property": "spin–orbit splittings at the band edges", "method": {"name": "r²SCAN with spin–orbit coupling", "program": "dft", "known_error": "In our tests on 11 semiconductors with no atom heavier than tellurium, r²SCAN's split-off energies were typically 5% under the measured ones (in Carrier and Wei, arXiv:cond-mat/0403409), while its gaps are usually too narrow, and its spin splittings have had only one test against measurement (Sakano et al., arXiv:1205.3005)."}, "notes": ["The bands, and so the gap, were made self-consistent with spin–orbit coupling, with no atom moved.", "The crystal has an inversion, which with time reversal keeps every level twofold, so no band's spins are split.", "Coordinates of k are in the reciprocal axes of the conventional cell.", "The remaining notes are on the crystal's structure and ground state.", "In a wide-gap oxide of Ti, V, Nb, Ta, Mo or W, the gap in r²SCAN is typically 0 to 15% below the measured edge of absorption, by our tests.", "With spin–orbit coupling a gap in r²SCAN is usually too narrow, so it needn't be nearer the real one than the gap without."], "values": {"r²SCAN_gap_without_the_coupling_eV": 3.95, "r²SCAN_gap_with_the_coupling_eV": 3.81, "valence_top_at": "zone-boundary point k = (0.5, 0, 0)", "conduction_bottom_at": "near k = (0.5, 0.25, 0)", "valence_spin_splitting_meV": 0, "valence_spin_splitting_coefficient_α_eV_Å": 0, "conduction_spin_splitting_meV": 0, "conduction_spin_splitting_coefficient_α_eV_Å": 0}, "structure": {"cell": {"a": 6.754, "b": 6.299, "c": 8.054, "beta": 115.2}, "sites": [["Rb", "2e", 0.1957, 0.25, 0.465], ["Pb", "2e", 0.3319, 0.25, 0.0536], ["Nb", "2e", 0.7831, 0.25, 0.7941], ["O", "2e", 0.9349, 0.25, 0.6574], ["O", "2e", 0.9896, 0.25, 0.0391], ["O", "4f", 0.398, 0.5097, 0.2576]], "relaxed_in": "r²SCAN", "starting_structure": "a calculated one from the Alexandria database"}, "ground_state": {"method": "r²SCAN", "program": "dft", "energy_above_hull_meV_per_atom": 81, "magnetic_order": "none"}, "notes_on_the_results": {"notes": ["Without the coupling, neither edge is a threefold level that lies clear of the other bands, so no split-off energy is given."]}, "run_times": {"this_property": ["r²SCAN+SOC single point with band energies (14 atoms, 30 k-points, with a search for the band edges over many further k-points): 14 s on 16 vCPUs (Intel Xeon)."]}}